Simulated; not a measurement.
{"formula": "MgMnSc2O6", "space_group": "R-3", "property": "band gap", "method": {"name": "HSE06, without phonons or spin–orbit coupling", "program": "dft", "known_error": "In our tests on 44 magnetic insulators of 3d metals, HSE06 missed the measured gap, mostly an edge of absorption, by 0.7 eV on average, and was usually too wide."}, "notes": ["The least direct gap is taken within one spin.", "Excitations within a partly filled d shell can absorb light far below this gap.", "Coordinates of k are in the reciprocal axes of the conventional cell.", "The remaining notes are on the crystal's structure and ground state.", "r²SCAN+U can choose the wrong magnetic order, or give one to a crystal that really has none."], "structure": {"cell": {"a": 5.269, "c": 13.18}, "sites": [["Mg", "3a", 0, 0, 0], ["Mn", "3b", 0, 0, 0.5], ["Sc", "6c", 0, 0, 0.2855], ["O", "18f", 0.0295, 0.2997, 0.5878]], "relaxed_in": "r²SCAN+U (U = 1.7 eV on Mn)", "starting_structure": "a calculated one from the Alexandria database"}, "values": {"band_gap_eV": 3.99, "gap_type": "indirect", "valence_top_at": "Γ", "conduction_bottom_at": "zone-boundary point k = (0, 0.5, 1)", "least_direct_gap_eV": 4.3, "least_direct_gap_at": "zone-boundary point k = (0, 0.5, 1)", "sizes_of_the_largest_moments_within_atomic_spheres_μB": {"Mn": 2.63}}, "ground_state": {"method": "r²SCAN+U", "program": "dft", "energy_above_hull_meV_per_atom": 92, "band_gap_eV": 2.92, "magnetic_order": "ferromagnetic"}, "notes_on_the_results": {"notes": ["Both edges belong to the majority spin."]}, "run_times": {"this_property": ["HSE06 single point with band energies (10 atoms, 4×4×4 k-mesh, bands at 2 k-points, spin-polarised): 19 s on 16 vCPUs (AMD EPYC)."]}}